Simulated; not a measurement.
{"formula": "PbO", "space_group": "Pbcm", "property": "refractive index and optical absorption", "method": {"name": "r²SCAN+rVV10 by independent particles, moved to HSE06's gap, without excitons, local fields, phonons or spin–orbit coupling", "program": "dft", "known_error": "In our tests on 54 crystals with direct gaps over 1.2 eV, it missed the refractive index measured below the gap by 3% on average, while Abbe numbers were about a quarter too high, and absorption near the edge was often only half the measured."}, "notes": ["Local fields would lower the index and the absorption most for light polarised perpendicular to its layers. In our tests on four layered semiconductors, that index less the one within the layers was 0.2 to 0.6 too high, so a large birefringence may be half the real one, and a small one many times too small or of the wrong sign. If p, d or f levels of Pb form a band edge, spin–orbit coupling mixes them, which can shrink the spread between polarisations.", "The onsets share the error of HSE06's gap. In our tests on 150 semiconductors to which it gave 1 to 4 eV, HSE06 missed the measured gap by 0.3 eV on average, and was up to about 1 eV too narrow in ionic ones.", "Coordinates of k are in the reciprocal axes of the conventional cell.", "The remaining notes are on the crystal's structure and ground state.", "The gap in r²SCAN+rVV10 is typically 20 to 30% too narrow, by our tests.", "With spin–orbit coupling a gap in r²SCAN+rVV10 is usually too narrow, so it needn't be nearer the real one than the gap without."], "caution": "Some of these results are doubtful; see the notes after them.", "values": {"refractive_index_at_long_wavelengths": 2.46, "electronic_permittivity": 6.03, "refractive_index_at_589_nm": 2.62, "refractive_index_at_589_nm_by_polarisation": {"along a": 2.57, "along b": 2.58, "along c": 2.69}, "birefringence_at_long_wavelengths": 0.087, "birefringence_at_589_nm": 0.123, "abbe_number": 11, "onset_of_direct_absorption_at_1_per_μm_eV": 3.26, "onset_above_band_gap_eV": 0.3, "onset_of_direct_absorption_at_10_per_μm_eV": 3.58, "direct_absorption_at_589_nm_per_μm": 0, "efficiency_of_an_ideal_solar_cell_0.5_μm_thick_by_direct_absorption_percent": 2.2}, "measured": ["The measured refractive index is 2.61, the mean of three principal indices, in visible light (quoted on the web site webmineral.com).", "An index that is measured with visible or near-infrared light lies above its long-wavelength limit, and the more so the nearer the light is to the gap.", "Measured: refractive index 2.61 (massicot, at 589 nm).", "Measured: refractive index 2.51 (massicot, at 589 nm).", "Measured: size of the birefringence 0.2 (massicot, at 671 nm, greatest minus least index, Li light)."], "structure": {"cell": {"a": 5.93, "b": 5.508, "c": 4.706}, "sites": [["Pb", "4d", 0.2298, 0.0109, 0.25], ["O", "4d", 0.133, 0.407, 0.25]], "relaxed_in": "r²SCAN+rVV10", "starting_structure": "a measured one from the Crystallography Open Database"}, "ground_state": {"method": "r²SCAN+rVV10", "program": "dft", "energy_above_hull_meV_per_atom": 0, "magnetic_order": "none"}, "notes_on_the_results": {"notes": ["Every transition is moved up by 0.56 eV, which makes the least direct gap 3.26 eV, as in HSE06. The band gap in HSE06 is 2.96 eV, and without phonons nothing is absorbed between the two.", "The transition across r²SCAN+rVV10's least direct gap, at a point near k = (0.5, 0.43, 0.36), is allowed: its Kane energy 2|p|²/m is 2.7 eV, as a mean over polarisations (0.00 along a, 0.15 along b and 7.9 along c).", "Some polarisation reaches 1 per μm at 3.26 eV, and at 3.45 eV all of them do, a spread of 0.19 eV. By axis, it is first reached at 3.31 eV along a, 3.45 eV along b and 3.26 eV along c.", "Up to 10 eV, the mean ε₂, smoothed, has a peak of 9.4 at 5.1 eV.", "Sunlight (AM1.5G) offers 2.1 mA/cm² above the band gap of 2.96 eV, of which a film 500 nm thick on a mirror, with no reflection at its front, absorbs 0.9. With only the radiative loss of a perfect absorber with that gap, a film's efficiency would be 2.2%.", "Spin–orbit coupling, which is left out, narrows the least direct gap by 0.09 eV, and may move the onsets by as much."]}, "run_times": {"this_property": ["HSE06 single point with band energies (8 atoms, 64 k-points, bands at 5 k-points): 30 s on 16 vCPUs (AMD EPYC).", "r²SCAN+rVV10 single point with independent-particle optics, 2 runs (8 atoms, 120 k-points): 15 s (1 k-point for the optics, 15 empty bands) and 2.6 min (31 empty bands) on 4 vCPUs (Intel Xeon).", "Together these used 19 vCPU-minutes."]}}